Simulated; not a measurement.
{"material": "amorphous Ge₇₀Zr₃₀ oxide", "family": "optical oxide films and glasses", "design": {"base": "Ge", "second": "Zr", "second_percent": 30, "third": null, "third_percent": 0, "fourth": null, "fourth_percent": 0}, "nominal_atomic_percent": {"Ge": 23.33, "O": 66.67, "Zr": 10.0}, "method": "One cell of this glass, which learned potentials quenched from the melt and DFT then relaxed. One cell's values scatter about the glass's. Springs kept the hot anions from pairing. So fast a quench leaves more disorder than a real glass has, and the composition may really crystallise or unmix. VASP then calculated the cells in r²SCAN+rVV10 at one k-point, without spin. A learned potential proposes how the ions follow a strain or a field, and directions in which it slides are pinned. That can leave one cell's modulus a fifth too high. The moduli are Voigt's averages, an upper bound. Neighbours are counted within 1.32 times the cation's usual distance to its three nearest anions, and their means are over the cations. The mean bond length averages each kind of bond's median. The formation energy is from the elements' crystals and molecules, with no correction. The electrons' responses are plain r²SCAN's. The spectrum is of independent electrons on a finer mesh, with the empty bands raised by HSE06's shift. Tauc's line is fitted where α is 30,000 to 200,000 per cm, and no gap is given where it ends well below the cells' lowest transitions. The index is at 633 nm, from ε∞ in a finite field, with that spectrum's dispersion.", "check_against_measurements": {"summary": "Against measurements on dense films and bulk glasses of oxides and oxynitrides, this method's mean error, and its root-mean-square error in a change, were: density 1% low and 5% (45 cases); Young's modulus 18% low and 21% (29 cases); index 1% high and 3% (34 cases); dielectric constant κ 3% low and 37% (76 cases); Tauc gap 13% low and 23% (31 cases, and 1 with no value). Over amorphous materials of all sorts, they were 1% high and 2% for 50 bond lengths, and 1% high and 13% for 53 coordination numbers. No formation energy or thermal conductivity was compared.", "properties": {"density": {"bar": "met", "least_change_taken_as_resolved": "12%"}, "Young's modulus": {"bar": "missed, with an error in a change of 21% (23% among films), against a bar of 11% and 64% for predicting no change", "least_change_taken_as_resolved": "26%"}, "refractive index": {"bar": "missed, with an error in a change of 4.1% among films, against a bar of 3.5% and 19% for predicting no change", "least_change_taken_as_resolved": "7%"}, "dielectric constant κ": {"bar": "missed, with an error in a change of 37% (45% among films), against a bar of 15% and 90% for predicting no change", "least_change_taken_as_resolved": "57%"}, "Tauc gap": {"bar": "missed, with an error in a change of 23%, against a bar of 9% and 39% for predicting no change", "least_change_taken_as_resolved": "26%"}, "mean bond length": {"bar": "missed, with an error in a change of 2.7% among films, against a bar of 2% and 22% for predicting no change", "least_change_taken_as_resolved": "4%"}, "mean coordination number": {"bar": "missed, with an error in a change of 13% (15% among films), against a bar of 10% and 69% for predicting no change", "least_change_taken_as_resolved": "17%"}}}, "known_limit": "In the comparison with measurements, five of nine films with much La or Zr had a calculated κ of 1.6 to 1.8 times the measured one, though two of LaLuO₃ had a third too little. So a rise in κ that comes from adding either may not be real.", "atoms_in_the_cell": {"Ge": 23, "O": 66, "Zr": 10}, "density_g_per_cm3": 4.604, "youngs_modulus_gpa": 88.401, "mean_coordination": 4.909, "mean_bond_length_angstrom": 1.921, "formation_energy_ev_per_atom": -2.287, "bulk_modulus_gpa": 52.488, "shear_modulus_gpa": 36.251, "failures": [], "structure_from_the_learned_potential": {"cubic_cell_side_angstrom": 11.02, "positions_angstrom": {"Ge": [[10.683, 3.356, 4.723], [6.845, 8.634, 7.885], [4.409, 5.281, 0.785], [1.685, 1.755, 2.806], [9.018, 8.337, 2.782], [0.094, 8.679, 0.273], [9.941, 7.349, 5.913], [3.93, 8.616, 8.48], [3.677, 6.044, 6.294], [9.0, 0.793, 4.402], [2.785, 10.211, 11.001], [1.945, 6.244, 10.241], [8.647, 9.893, 10.079], [2.614, 3.109, 6.952], [8.068, 5.878, 7.083], [4.244, 7.3, 3.268], [4.157, 0.395, 6.937], [0.281, 1.423, 7.813], [5.783, 1.694, 9.472], [0.222, 10.01, 5.757], [6.979, 5.871, 2.381], [8.536, 3.129, 2.164], [5.146, 3.649, 5.068]], "O": [[5.838, 0.81, 10.991], [3.7, 10.101, 1.436], [10.458, 10.941, 4.493], [1.313, 6.498, 8.684], [7.074, 6.896, 8.099], [7.831, 4.185, 7.136], [2.611, 8.225, 2.845], [8.009, 9.821, 8.456], [3.052, 0.805, 10.424], [7.106, 2.447, 1.334], [2.231, 3.813, 8.563], [3.745, 2.777, 5.648], [5.167, 5.17, 5.973], [6.4, 9.025, 6.247], [2.96, 8.773, 9.925], [9.494, 3.569, 0.657], [7.78, 4.469, 3.036], [2.347, 4.895, 6.394], [3.699, 6.106, 10.417], [6.149, 5.474, 0.864], [3.281, 6.84, 4.771], [10.531, 4.754, 5.655], [0.826, 5.668, 2.896], [0.503, 1.79, 9.525], [1.057, 10.099, 0.158], [7.405, 2.361, 9.078], [10.261, 8.989, 1.761], [2.902, 1.438, 7.592], [0.762, 10.941, 7.128], [10.207, 4.084, 8.889], [1.581, 9.358, 4.861], [5.914, 6.651, 3.501], [3.486, 9.862, 7.37], [5.132, 3.677, 3.327], [5.704, 0.909, 7.778], [4.528, 2.862, 9.391], [9.523, 1.531, 7.86], [9.324, 2.323, 5.274], [3.433, 1.456, 2.934], [1.336, 0.076, 2.768], [3.894, 7.074, 7.653], [5.98, 0.461, 2.814], [4.479, 0.058, 5.221], [1.344, 2.708, 1.379], [10.16, 7.804, 4.055], [9.981, 8.765, 9.975], [9.737, 6.399, 7.547], [3.983, 3.545, 0.792], [5.547, 8.92, 9.021], [1.189, 2.592, 4.271], [1.505, 4.626, 10.875], [0.784, 2.803, 6.777], [8.299, 6.72, 5.535], [7.7, 0.359, 5.471], [7.574, 9.474, 0.383], [6.441, 2.611, 5.472], [9.972, 9.025, 6.446], [0.88, 7.099, 0.387], [8.755, 1.3, 2.721], [10.152, 3.518, 3.008], [3.666, 6.036, 2.155], [8.915, 0.549, 10.694], [7.912, 9.648, 3.219], [8.33, 6.939, 2.005], [0.675, 6.941, 5.927], [4.843, 8.948, 3.651]], "Zr": [[7.693, 2.212, 6.924], [0.295, 4.48, 1.477], [9.455, 2.526, 9.795], [0.388, 5.067, 7.569], [2.617, 2.731, 10.229], [5.094, 2.209, 2.027], [7.373, 0.193, 1.342], [3.067, 10.233, 3.351], [1.232, 7.296, 4.008], [6.239, 10.093, 4.601]]}}, "structure_relaxed_by_dft": {"cubic_cell_side_angstrom": 10.948, "positions_angstrom": {"Ge": [[10.657, 3.352, 4.727], [6.763, 8.592, 7.861], [4.431, 5.232, 0.704], [1.671, 1.775, 2.769], [8.954, 8.264, 2.757], [0.095, 8.623, 0.279], [9.836, 7.247, 5.876], [3.869, 8.55, 8.434], [3.693, 6.0, 6.221], [8.967, 0.774, 4.399], [2.774, 10.138, 10.944], [1.99, 6.261, 10.164], [8.605, 9.836, 10.002], [2.589, 3.117, 6.885], [7.949, 5.822, 7.07], [4.216, 7.26, 3.183], [4.059, 0.409, 6.881], [0.301, 1.412, 7.775], [5.705, 1.677, 9.412], [0.206, 9.897, 5.771], [6.955, 5.803, 2.355], [8.516, 3.101, 2.183], [5.179, 3.618, 5.006]], "O": [[5.77, 0.828, 0.011], [3.703, 10.027, 1.438], [10.435, 10.872, 4.499], [1.315, 6.523, 8.619], [6.977, 6.855, 8.1], [7.729, 4.126, 7.154], [2.56, 8.17, 2.804], [7.931, 9.801, 8.39], [3.062, 0.788, 10.332], [7.09, 2.428, 1.33], [2.198, 3.846, 8.482], [3.848, 2.707, 5.722], [5.193, 5.133, 5.933], [6.286, 8.96, 6.228], [2.9, 8.654, 9.894], [9.436, 3.586, 0.661], [7.747, 4.424, 3.073], [2.338, 4.86, 6.261], [3.751, 6.067, 10.257], [6.175, 5.385, 0.814], [3.288, 6.789, 4.701], [10.433, 4.779, 5.619], [0.867, 5.593, 2.93], [0.523, 1.814, 9.484], [1.04, 10.057, 0.148], [7.341, 2.307, 9.036], [10.205, 8.953, 1.771], [2.769, 1.429, 7.54], [0.712, 10.801, 7.171], [10.154, 4.083, 8.859], [1.583, 9.295, 4.858], [5.885, 6.615, 3.446], [3.387, 9.808, 7.353], [5.067, 3.697, 3.272], [5.622, 0.892, 7.708], [4.468, 2.861, 9.264], [9.464, 1.529, 7.829], [9.288, 2.312, 5.258], [3.415, 1.452, 2.913], [1.304, 0.093, 2.721], [3.895, 7.024, 7.58], [5.948, 0.464, 2.822], [4.382, 0.034, 5.17], [1.341, 2.723, 1.331], [10.074, 7.697, 4.029], [9.922, 8.687, 9.889], [9.623, 6.348, 7.527], [3.976, 3.505, 0.741], [5.47, 8.91, 9.004], [1.252, 2.605, 4.263], [1.558, 4.631, 10.798], [0.745, 2.805, 6.704], [8.171, 6.646, 5.506], [7.672, 0.318, 5.472], [7.532, 9.392, 0.379], [6.497, 2.579, 5.323], [9.827, 8.94, 6.384], [0.862, 7.026, 0.412], [8.727, 1.269, 2.715], [10.141, 3.49, 2.997], [3.652, 6.028, 2.035], [8.88, 0.55, 10.645], [7.857, 9.576, 3.207], [8.313, 6.86, 1.944], [0.673, 6.931, 5.951], [4.817, 8.897, 3.598]], "Zr": [[7.642, 2.158, 6.882], [0.304, 4.521, 1.437], [9.372, 2.537, 9.752], [0.392, 5.078, 7.529], [2.563, 2.716, 10.138], [5.06, 2.188, 1.987], [7.334, 0.175, 1.346], [3.012, 10.171, 3.355], [1.226, 7.238, 4.008], [6.182, 10.03, 4.574]]}}, "run_times": ["melt and quench on the learned potential PET-MAD-S 1.6, 6 runs (99 to 102 atoms): 5,476 to 8,681 s each on 4 vCPUs (AMD EPYC).", "r²SCAN+rVV10 relaxation in VASP, 6 runs (99 to 102 atoms): 754 to 2,778 s each on 16 vCPUs (AMD EPYC, Intel Xeon).", "r²SCAN response to a field in VASP, 4 runs (99 to 102 atoms): 1,684 to 2,890 s each on 16 vCPUs (AMD EPYC, Intel Xeon).", "r²SCAN+rVV10 force constants in VASP, 4 runs (99 to 102 atoms): 931 to 1,558 s each on 16 vCPUs (AMD EPYC, Intel Xeon).", "r²SCAN+rVV10 elastic constants in VASP, 6 runs (99 to 102 atoms): 1,522 to 2,620 s each on 16 vCPUs (AMD EPYC, Intel Xeon).", "HSE06 levels in VASP, 4 runs (99 to 102 atoms): 302 to 535 s each on 16 vCPUs (Intel Xeon).", "r²SCAN optical spectrum in VASP, 4 runs (99 to 102 atoms): 758 to 1,314 s each on 16 vCPUs (AMD EPYC, Intel Xeon)."]}